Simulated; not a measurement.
{"formula": "PtGeS4", "space_group": "C2/m", "property": "dielectric response", "method": {"name": "r²SCAN perturbation theory for the field, and r²SCAN+rVV10 finite displacements for the vibrations, at 0 K", "program": "dft", "known_error": "In our tests against measurements, in r²SCAN, electronic permittivities over 5, in transition metals' compounds, were typically 16% too high (12 crystals), and static ones under 20 in those compounds were 13% off (10, mostly measured at room temperature)."}, "notes": ["In our tests on crystals that have gaps under 1.5 eV and no Pb or Bi, the electronic permittivity was up to 40% off.", "The indices and the reflectance, at normal incidence, hold well below the gap and above the vibrations, and the polarisability is by Clausius and Mossotti's relation. A single permittivity is a mean over directions, and the single index and the reflectance follow from the mean electronic permittivity. The principal indices are listed lowest first, and the birefringence is their spread.", "Tensors have x along a and y in the plane of a and b, and a Born tensor is that of the atom at its site's listed position, with a row for each direction of the field. An element's sites are numbered in the structure's order.", "The listed frequencies are harmonic, at Γ and transverse, with each degenerate set given once. Stability away from Γ wasn't calculated.", "The values leave out spin–orbit coupling.", "The remaining notes are on the crystal's structure and ground state.", "The gap in r²SCAN+rVV10 is typically 20 to 30% too narrow, by our tests."], "structure": {"cell": {"a": 11.443, "b": 3.477, "c": 5.988, "beta": 100.33}, "sites": [["Pt", "2a", 0, 0, 0], ["Ge", "2d", 0, 0.5, 0.5], ["S", "4i", 0.1191, 0, 0.3687], ["S", "4i", 0.3859, 0, 0.1257]], "relaxed_in": "r²SCAN+rVV10", "starting_structure": "a calculated one from the Alexandria database"}, "values": {"static_permittivity": 13.7, "electronic_permittivity": 9.49, "ionic_permittivity": 4.17, "refractive_index": 3.08, "principal_refractive_indices": [2.548, 3.255, 3.374], "birefringence": 0.826, "reflectance_below_the_gap": 0.26, "electronic_polarisability_Å3_per_formula_unit": 20.7, "static_permittivity_tensor": [[7.23, 0, -1.85], [0, 18.5, 0], [-1.85, 0, 15.2]], "electronic_permittivity_tensor": [[6.69, 0, -0.88], [0, 11.4, 0], [-0.88, 0, 10.4]], "born_charges_e": [{"site": "Pt", "mean": 0.75, "tensor": [[-0.31, 0, -0.27], [0, 2.14, 0], [-0.36, 0, 0.43]]}, {"site": "Ge", "mean": 3.8, "tensor": [[1.63, 0, -1.01], [0, 4.68, 0], [-1.42, 0, 5.08]]}, {"site": "S1", "mean": -1.4, "tensor": [[-0.54, 0, 0.38], [0, -1.54, 0], [0.24, 0, -2.11]]}, {"site": "S2", "mean": -0.88, "tensor": [[-0.12, 0, 0.26], [0, -1.87, 0], [0.65, 0, -0.64]]}], "infrared_active_frequencies_cm-1": [131, 132, 215, 237, 275, 317, 318, 341, 353], "permittivity_that_each_adds": [1.29, 0.07, 0.87, 0.77, 0.68, 0.31, 0.12, 0.05, 0.01], "other_optical_frequencies_cm-1": [206, 264, 306, 315, 330, 368], "highest_polar_longitudinal_frequency_cm-1": 354}, "ground_state": {"method": "r²SCAN+rVV10", "program": "dft", "energy_above_hull_meV_per_atom": 12, "magnetic_order": "none"}, "notes_on_the_results": {"notes": ["Light that passes straight through the layers has indices of 3.253 and 3.374, which differ by 0.121.", "For a field straight across the layers the static permittivity is 6.84. Of the 4.17 that the ions add to the mean permittivity, 1.29 comes from the vibration at 131 cm⁻¹ (kinetic energy 66% Ge, 23% Pt and 11% S), 0.87 from that at 215 cm⁻¹ (63% Ge, 20% Pt and 17% S) and 0.77 from that at 237 cm⁻¹ (79% S and 16% Ge). The polar vibrations' mean frequency, weighted by what each adds and taken over inverse squares, is 182 cm⁻¹.", "The lowest optical vibration's kinetic energy is 66% Ge, 23% Pt and 11% S, and the highest one's 100% S.", "The structure's symmetry forbids piezoelectricity."]}, "run_times": {"this_property": ["r²SCAN+rVV10 finite-difference Γ-point phonons with their ground state (6 atoms, 128 k-points): 23 s on 16 vCPUs (AMD EPYC).", "r²SCAN DFPT permittivity and Born charges with their ground state (6 atoms, 128 k-points, further k-points of its own for the field's response): 17 s on 16 vCPUs (AMD EPYC).", "Together these used 11 vCPU-minutes."]}}